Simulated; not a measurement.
{"property": "adsorption energy", "adsorbate": "GaMe3", "adsorbate_name": "trimethylgallium", "adsorbate_formula": "C3H9Ga", "surface": "bare Ru(10-10)", "series": ["Adsorption of the compounds MMe3 on bare Ru(10-10), changing the central atom M"], "definition": "The energy of the slab with one adsorbate, less those of the relaxed clean slab and the free adsorbate, so that a negative one means binding. It has no zero-point, thermal or spin–orbit term.", "method": "Plane-wave PAW DFT, with a dipole correction and Gaussian smearing of 0.2 eV, extrapolated to none. r²SCAN+rVV10 relaxed the slabs at a cutoff of 570 eV with a Γ-centred 3×3 mesh. rev-vdW-DF2 and vdW-DF2 each relaxed the lowest structure and its references again, with no search of its own (so a looser form may be lower in it) and with the slab scaled to its own lattice, at 510 eV (570 for vdW-DF2). The free adsorbate is in a box, at Γ with 0.01 eV of smearing, relaxed from a conformer that the learned potential OrbMol chose. The DFT code's cutoffs are the middle of a smooth edge, and its single points have its search for lower electronic states. The slab's runs have no spin, though r²SCAN+rVV10 would lower the clean one's free energy at this smearing by 0.22 eV by making it magnetic, which is probably an artefact.", "slab": "The slab was cut from the bulk crystal, with 8 atomic layers. The lowest 4 are held at the bulk's places. Its cell has 64 Ru, and one adsorbate on one side, which is 1.09 per nm².", "search": "The learned potential PET-MAD with D3 and another learned potential proposed poses from 240 starts and 48 further moves. DFT took a few steps in 11 trials, and went on to relax 3. The search was for the whole molecule, and didn't look for its reactions, whose products may lie much lower. Starts were put in contact, so a barrier may lie between the gas and a structure here.", "known_errors": "Against 16 measured energies of NH₃ and small organic molecules on Cu, Ag, Au and Pt, r²SCAN+rVV10 failed our check. It missed them by 0.22 eV on average (31% of their mean), always binding too strongly, and changes between like cases by 0.22 eV (42%). The other methods' errors in the energies were 11% in rev-vdW-DF2, 34% in vdW-DF2 and 55% in RPBE (4 cases). None of those adsorbates had Ga. Against the RPA on its own structures, on Cu, Ru, Mo and TiN, r²SCAN+rVV10 bound molecules more strongly by 0.42 eV on average (44%, in 38 cases), and atoms and radicals by 0.45 eV (12%, in 17). rev-vdW-DF2 did so by 21% and 13%. In 70 random cases, two searches that were at least as thorough as this one differed by over 0.05 eV in five (by up to 1.2 eV, or about 50%), and in a sixth only one of them found a minimum with the molecule whole. So a lower structure is missed in a few per cent or more. In 25 cases, 1.3 to 2 times the area moved the energy by 0.02 eV on average (1%), and 0.19 at most. On ten metallic faces two more held layers moved CO's and O's energies by 0.06 eV on average (2%), and by 0.13 at most.", "adsorption_energy_eV": {"r²SCAN+rVV10": -1.05, "rev-vdW-DF2": -0.8, "vdW-DF2": -0.43}, "agreement": "The 3 functionals agree on the sign. They span 0.62 eV, or 59% of r²SCAN+rVV10's value.", "lower_product_from_another_start": {"about": "So in r²SCAN+rVV10 the whole adsorbate is at best metastable. The barrier to this wasn't calculated and may be high, and other products may lie lower.", "binding": "It is split into CH3Ga (bonded to the surface's Ru) and 2 × CH3 (bonded to the surface's Ru). Within the adsorbate 2 Ga–C bonds opened.", "energy_from_the_same_zero_eV": {"r²SCAN+rVV10": -4.18, "rev-vdW-DF2": -3.81, "vdW-DF2": -2.5}}, "log10_of_the_desorption_rate_per_s": {"about": "Only an estimate, which takes the binding energy for the barrier. Its prefactor of 1e16 per second is assumed, and could be off by two or three powers of ten. Each 0.1 eV of error in the energy is about another, and r²SCAN+rVV10 mostly binds too strongly, so the true rate is probably higher, and may lie outside the range. A reaction may come first.", "150 °C": {"r²SCAN+rVV10": 3, "range_over_the_functionals": [3, 11]}, "300 °C": {"r²SCAN+rVV10": 7, "range_over_the_functionals": [7, 12]}}, "in_r²SCAN+rVV10": {"geometry": {"about": "A bond here is a distance within 0.4 Å of the sum of two covalent radii, or 0.3 Å with H.", "binding": "2 of its C are each bonded to 1 Ru of the surface.", "bonds_to_the_surface": {"adsorbate C (which had bonds to 1 Ga and 3 H) to surface Ru": {"ang": [2.58, 2.58], "bond_index_ICOBI": [0.11, 0.11]}}, "height_of_its_lowest_C_over_the_outermost_Ru_ang": 2.59, "its_most_changed_bonds_free_and_adsorbed_ang": {"C–H": [[1.09, 1.115], [1.093, 1.115], [1.093, 1.115], [1.093, 1.115]], "Ga–C": [[1.96, 1.946], [1.96, 1.964], [1.96, 1.964]]}, "largest_move_in_the_slab_but_for_H_ang": {"Ru": 0.04}, "shortest_distance_to_its_periodic_images_ang": 5.64}, "parts_of_the_energy_eV": {"straining_the_slab": 0.04, "straining_the_adsorbate": 0.17, "between_its_periodic_images_without_the_slab": 0.0, "joining_the_two_in_those_shapes": -1.26}, "rVV10's_term_within_the_whole_eV": -0.44, "bader_charges_e": {"net_on_the_adsorbate's_atoms": 0.05, "at_its_closest_bonds_before_and_after": {"adsorbate C (which had bonds to 1 Ga and 3 H)": [-0.41, -0.5], "surface Ru": [-0.06, 0.02]}}, "dipole_of_the_free_adsorbate_debye": 0.0, "work_function_clean_and_covered_eV": [4.83, 3.68], "d_band_centre_of_the_clean_site_from_the_fermi_level_eV": {"Ru": -1.62}, "structure": {"about": "In Å, from the slab's nearest atom, with z along the outward normal.", "cell_ang": [[10.788, 0.0, 0.0], [-5.394, 8.504, 0.0], [0.0, 0.0, 29.0]], "adsorbate": ["Ga 1.37 0.00 3.75", "C 2.94 0.00 2.57", "H 2.81 0.93 1.96", "H 2.81 -0.92 1.96", "H 3.95 0.00 2.99", "C 1.36 0.03 5.70", "H 2.29 -0.37 6.11", "H 0.52 -0.52 6.10", "H 1.27 1.07 6.03", "C -0.19 0.00 2.57", "H -1.20 0.00 2.98", "H -0.07 0.93 1.96", "H -0.07 -0.92 1.96"], "nearest_atoms_of_the_slab": ["Ru 0.00 0.00 0.00", "Ru 2.75 0.00 0.00", "Ru -1.33 2.14 -0.71", "Ru 4.08 2.14 -0.71", "Ru -1.33 -2.14 -0.71", "Ru 4.08 -2.14 -0.71", "Ru 1.38 2.14 -0.71", "Ru 1.38 -2.14 -0.71", "Ru -2.69 0.00 -0.04", "Ru 5.44 0.00 -0.04", "Ru 0.03 4.25 -0.03", "Ru 2.72 4.25 -0.03", "Ru 0.03 -4.25 -0.03", "Ru 2.72 -4.25 -0.03"]}}, "as_the_other_functionals_relaxed_it": {"rev-vdW-DF2": {"lattice_longer_by_percent": 0.5, "bond_from_its_C_to_Ru_ang": 2.59}, "vdW-DF2": {"lattice_longer_by_percent": 3.6, "binding": "Its H is near enough to the surface's Ru for a long or partial bond.", "distance_from_its_H_to_Ru_ang": 2.35}}, "orbital_levels_from_the_vacuum_eV": {"about": "An empty level within 1.2 eV of the vacuum is left out.", "r²SCAN+rVV10": {"free_adsorbate": {"highest_filled": -6.41}}}, "runs_below": "They are those on the slab with its adsorbate, and any that ran out of memory. The references' had like inputs, and are left out with their warnings. The first steps were stopped after six on purpose, which the DFT code can call a failure.", "run_times": ["relaxations with a learned potential, and not DFT (77 atoms): 16 s on one shared H100.", "search for poses with the learned potential PET-MAD-S 1.6.0 and D3 (77 atoms): 801 s on 16 vCPUs (Intel Xeon).", "r²SCAN+rVV10 first steps from several poses in the DFT code, 4 runs (77 atoms): 688 to 2,215 s each on 8 vCPUs (AMD EPYC, Intel Xeon).", "r²SCAN+rVV10 relaxation, 2 runs (77 atoms): 1,157 to 2,358 s each on 8 vCPUs (AMD EPYC, Intel Xeon).", "run in the DFT code that needed more memory: 1,036 s on 8 vCPUs (Intel Xeon).", "r²SCAN+rVV10 single point (77 atoms): 425 s on 16 vCPUs (AMD EPYC).", "r²SCAN+rVV10 single point (77 atoms): 945 s on 8 vCPUs (Intel Xeon).", "rev-vdW-DF2 relaxation, 2 runs (77 atoms): 627 to 638 s each on 8 vCPUs (Intel Xeon).", "rev-vdW-DF2 single point, 2 runs (77 atoms): 188 to 204 s each on 8 vCPUs (Intel Xeon).", "vdW-DF2 relaxation, 2 runs (77 atoms): 1,292 to 2,324 s each on 8 vCPUs (Intel Xeon).", "vdW-DF2 single point, 2 runs (77 atoms): 197 to 233 s each on 8 vCPUs (Intel Xeon)."]}